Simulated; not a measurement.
{"formula": "Al2Sn(BO3)2F2", "space_group": "I4_1/amd", "property": "Raman spectrum", "method": {"name": "harmonic modes at Γ, from force constants, Born charges and Raman tensors by perturbation theory in r²SCAN, with Placzek's formula for a powder's areas at 532 nm and 300 K, off resonance", "program": "The DFT code, with our own scripts for the modes, their symmetries and their areas", "known_error": "In our tests on 40 insulators, half of 110 measured Raman lines were met within 1.4%, and nine in ten within 7%; the line of largest area was the one that is measured strongest in 8 of 10 crystals (whose spectra we took from memory), and no efficiency was set against a measured one."}, "notes": ["Strongest means of largest area. Widths aren't calculated, and a narrow line may stand taller.", "Only a few kinds of bond are examined in naming a mode's motion, so it may also stretch others.", "The values leave out spin–orbit coupling.", "The remaining notes are on the crystal's structure and ground state.", "The gap in r²SCAN is typically 20 to 30% too narrow, by our tests."], "caution": "Some of these results are doubtful; see the notes after them.", "structure": {"origin_choice": 2, "cell": {"a": 11.868, "c": 10.301}, "sites": [["Al", "16f", 0.1229, 0, 0], ["Sn", "8e", 0, 0.25, 0.1565], ["B", "16h", 0, 0.0851, 0.7761], ["O", "16h", 0, 0.0138, 0.8801], ["O", "32i", 0.0957, 0.1276, 0.72], ["F", "16g", 0.2294, 0.4794, 0.875]], "relaxed_in": "r²SCAN", "starting_structure": "a measured one from the Crystallography Open Database"}, "values": {"lines_allowed_by_symmetry": 49, "strongest_line_cm-1": 112, "strongest_line_percent_of_area": 29, "strongest_line_efficiency_1e-9_per_cm_per_sr": 36, "total_efficiency_1e-9_per_cm_per_sr": 120, "lines": [{"frequency_cm-1": 84, "symmetry": "Eg", "area_percent_of_strongest": 19, "kinetic_energy_and_motion": "Sn 97%"}, {"frequency_cm-1": 106, "symmetry": "Eg", "area_percent_of_strongest": 12, "kinetic_energy_and_motion": "Sn 89%"}, {"frequency_cm-1": 112, "symmetry": "A1g", "area_percent_of_strongest": 100, "kinetic_energy_and_motion": "Sn 68%, O 25%"}, {"frequency_cm-1": 142, "symmetry": "B1g", "area_percent_of_strongest": "<1", "kinetic_energy_and_motion": "Sn 81%"}, {"frequency_cm-1": 177, "symmetry": "B2g", "area_percent_of_strongest": "<1", "kinetic_energy_and_motion": "O 56%, F 24%"}, {"frequency_cm-1": 186, "symmetry": "Eg", "area_percent_of_strongest": "<1", "kinetic_energy_and_motion": "O 69%, F 15%"}, {"frequency_cm-1": 199, "symmetry": "B1g", "area_percent_of_strongest": 12, "kinetic_energy_and_motion": "O 55%; shifts BO₃ groups"}, {"frequency_cm-1": 216, "symmetry": "Eg", "area_percent_of_strongest": "<1", "kinetic_energy_and_motion": "O 81%"}, {"frequency_cm-1": 225, "symmetry": "Eg", "area_percent_of_strongest": 2, "kinetic_energy_and_motion": "F 73%, O 16%"}, {"frequency_cm-1": 233, "symmetry": "B2g", "area_percent_of_strongest": "<1", "kinetic_energy_and_motion": "O 67%, Al 19%; turns BO₃ groups"}, {"frequency_cm-1": 250, "symmetry": "A1g", "area_percent_of_strongest": 12, "kinetic_energy_and_motion": "O 68%, Sn 20%"}, {"frequency_cm-1": 265, "symmetry": "Eg", "area_percent_of_strongest": 2, "kinetic_energy_and_motion": "F 67%, O 18%"}, {"frequency_cm-1": 265, "symmetry": "B1g", "area_percent_of_strongest": "<1", "kinetic_energy_and_motion": "F 81%"}, {"frequency_cm-1": 279, "symmetry": "A1g", "area_percent_of_strongest": 80, "kinetic_energy_and_motion": "F 49%, O 26%"}, {"frequency_cm-1": 303, "symmetry": "B2g", "area_percent_of_strongest": "<1", "kinetic_energy_and_motion": "O 44%, Al 23%, F 22%"}, {"frequency_cm-1": 325, "symmetry": "A1g", "area_percent_of_strongest": 27, "kinetic_energy_and_motion": "O 63%, F 19%; shifts BO₃ groups"}, {"frequency_cm-1": 330, "symmetry": "Eg", "area_percent_of_strongest": "<1", "kinetic_energy_and_motion": "O 39%, Al 37%, F 20%"}, {"frequency_cm-1": 338, "symmetry": "Eg", "area_percent_of_strongest": "<1", "kinetic_energy_and_motion": "O 51%, F 23%, Al 18%"}, {"frequency_cm-1": 378, "symmetry": "Eg", "area_percent_of_strongest": 2, "kinetic_energy_and_motion": "O 79%"}, {"frequency_cm-1": 384, "symmetry": "B1g", "area_percent_of_strongest": 9, "kinetic_energy_and_motion": "O 76%; turns BO₃ groups"}, {"frequency_cm-1": 396, "symmetry": "B2g", "area_percent_of_strongest": "<1", "kinetic_energy_and_motion": "O 64%, F 25%; turns BO₃ groups"}, {"frequency_cm-1": 398, "symmetry": "B1g", "area_percent_of_strongest": "<1", "kinetic_energy_and_motion": "O 46%, Al 33%"}, {"frequency_cm-1": 407, "symmetry": "Eg", "area_percent_of_strongest": 3, "kinetic_energy_and_motion": "O 77%"}, {"frequency_cm-1": 439, "symmetry": "B1g", "area_percent_of_strongest": "<1", "kinetic_energy_and_motion": "O 55%, Al 22%; shifts BO₃ groups"}, {"frequency_cm-1": 439, "symmetry": "A1g", "area_percent_of_strongest": 4, "kinetic_energy_and_motion": "O 69%, B 16%; shifts BO₃ groups"}, {"frequency_cm-1": 441, "symmetry": "Eg", "area_percent_of_strongest": 6, "kinetic_energy_and_motion": "Al 48%, O 41%"}, {"frequency_cm-1": 463, "symmetry": "Eg", "area_percent_of_strongest": 4, "kinetic_energy_and_motion": "O 50%, Al 32%"}, {"frequency_cm-1": 490, "symmetry": "B2g", "area_percent_of_strongest": "<1", "kinetic_energy_and_motion": "Al 80%"}, {"frequency_cm-1": 551, "symmetry": "B2g", "area_percent_of_strongest": "<1", "kinetic_energy_and_motion": "Al 48%, O 44%; stretches Al–O"}, {"frequency_cm-1": 554, "symmetry": "Eg", "area_percent_of_strongest": 3, "kinetic_energy_and_motion": "Al 74%, F 17%"}, {"frequency_cm-1": 579, "symmetry": "A1g", "area_percent_of_strongest": 1, "kinetic_energy_and_motion": "Al 81%; stretches Al–F and Al–O"}, {"frequency_cm-1": 593, "symmetry": "Eg", "area_percent_of_strongest": 2, "kinetic_energy_and_motion": "F 61%, Al 23%; stretches Al–F"}, {"frequency_cm-1": 606, "symmetry": "B1g", "area_percent_of_strongest": "<1", "kinetic_energy_and_motion": "F 73%, Al 24%; stretches Al–F"}, {"frequency_cm-1": 655, "symmetry": "Eg", "area_percent_of_strongest": 3, "kinetic_energy_and_motion": "O 82%; bends BO₃ groups"}, {"frequency_cm-1": 683, "symmetry": "B1g", "area_percent_of_strongest": "<1", "kinetic_energy_and_motion": "B 77%, O 23%; bends BO₃ groups"}, {"frequency_cm-1": 684, "symmetry": "B2g", "area_percent_of_strongest": 1, "kinetic_energy_and_motion": "O 86%; bends BO₃ groups"}, {"frequency_cm-1": 697, "symmetry": "Eg", "area_percent_of_strongest": "<1", "kinetic_energy_and_motion": "B 71%, O 29%; bends BO₃ groups"}, {"frequency_cm-1": 723, "symmetry": "A1g", "area_percent_of_strongest": 2, "kinetic_energy_and_motion": "B 73%, O 26%; bends BO₃ groups"}, {"frequency_cm-1": 751, "symmetry": "Eg", "area_percent_of_strongest": "<1", "kinetic_energy_and_motion": "O 82%; bends BO₃ groups"}, {"frequency_cm-1": 754, "symmetry": "A1g", "area_percent_of_strongest": 3, "kinetic_energy_and_motion": "O 90%; bends BO₃ groups"}, {"frequency_cm-1": 759, "symmetry": "B1g", "area_percent_of_strongest": "<1", "kinetic_energy_and_motion": "O 85%; bends BO₃ groups"}, {"frequency_cm-1": 1014, "symmetry": "B1g", "area_percent_of_strongest": "<1", "kinetic_energy_and_motion": "O 99%; stretches B–O symmetrically"}, {"frequency_cm-1": 1036, "symmetry": "Eg", "area_percent_of_strongest": "<1", "kinetic_energy_and_motion": "O 97%; stretches B–O symmetrically"}, {"frequency_cm-1": 1047, "symmetry": "A1g", "area_percent_of_strongest": 17, "kinetic_energy_and_motion": "O 100%; stretches B–O symmetrically"}, {"frequency_cm-1": 1300, "symmetry": "B2g", "area_percent_of_strongest": 5, "kinetic_energy_and_motion": "B 71%, O 29%; stretches B–O antisymmetrically"}, {"frequency_cm-1": 1305, "symmetry": "Eg", "area_percent_of_strongest": 1, "kinetic_energy_and_motion": "B 71%, O 28%; stretches B–O antisymmetrically"}, {"frequency_cm-1": 1360, "symmetry": "A1g", "area_percent_of_strongest": "<1", "kinetic_energy_and_motion": "B 74%, O 25%; stretches B–O antisymmetrically"}, {"frequency_cm-1": 1429, "symmetry": "Eg", "area_percent_of_strongest": "<1", "kinetic_energy_and_motion": "B 69%, O 31%; stretches B–O antisymmetrically"}, {"frequency_cm-1": 1483, "symmetry": "B1g", "area_percent_of_strongest": 6, "kinetic_energy_and_motion": "B 70%, O 29%; stretches B–O antisymmetrically"}], "optical_modes_by_where_symmetry_allows_them": {"Raman": "10A1g + 11B1g + 8B2g + 20Eg", "infrared": "11A2u + 19Eu", "neither Raman nor infrared": "7A1u + 9A2g + 8B1u + 11B2u"}, "mean_electronic_permittivity": 2.44}, "ground_state": {"method": "r²SCAN", "program": "dft", "energy_above_hull_meV_per_atom": 0, "magnetic_order": "none"}, "notes_on_the_results": {"notes": ["The line at 279 cm⁻¹ is 80% as strong as the strongest, so a small error could make them change places.", "In the vibration at 112 cm⁻¹, with the largest move of an atom taken as 0.1 Å, the first-order changes of length include +0.02 Å for Sn–O (2.26 Å long).", "For the three strongest lines, the sites with at least 15% of the kinetic energy are: Sn (68%) and O2 (17%) in the A1g line at 112 cm⁻¹; F (49%) and O2 (23%) in the A1g line at 279 cm⁻¹; O1 (49%) and F (19%) in the A1g line at 325 cm⁻¹. An element's sites are numbered in the structure's order.", "A separate calculation of its harmonic spectrum, by frozen waves, found no imaginary mode at its own wavevectors."]}, "run_times": {"this_property": ["r²SCAN DFPT Γ-point phonons, permittivity and Born charges with their ground state (52 atoms, 3×3×3 k-mesh, further k-points of its own for the field's response): 2.6 min on 16 vCPUs (AMD EPYC).", "r²SCAN DFPT Raman tensors and χ⁽²⁾ with their ground state (52 atoms, 2×2×2 k-mesh, further k-points of its own for the field's response): 76 s on 16 vCPUs (AMD EPYC).", "Together these used 62 vCPU-minutes."]}}